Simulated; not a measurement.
{"formula": "Ca3Au4Zn7", "space_group": "C2/m", "property": "electric field gradients and quadrupole couplings", "method": {"name": "r²SCAN", "program": "dft", "known_error": "These runs use's own PAW data, which differ from the ground state's."}, "notes": ["The gradients are for atoms at rest. Vzz is the tensor's principal value of largest size. A coupling is the size of eQVzz/h, for the isotope's tabulated quadrupole moment Q (Stone, IAEA, INDC(NDS)-0833, 2021). A site's number counts its element's sites in the structure's order.", "Spin–orbit coupling is left out, which can move the gradients at and beside Au. In our tests it moved some heavy elements' by next to nothing, and Bi's in Bi₂Se₃ by over half."], "caution": "Some of these results are doubtful; see the notes after them.", "structure": {"cell": {"a": 15.809, "b": 4.413, "c": 9.194, "beta": 124.34}, "sites": [["Ca", "2a", 0, 0, 0], ["Ca", "4i", 0.2968, 0, 0.294], ["Au", "4i", 0.1235, 0, 0.8412], ["Au", "4i", 0.3393, 0, 0.7046], ["Zn", "2c", 0, 0, 0.5], ["Zn", "4i", 0.1345, 0, 0.4216], ["Zn", "4i", 0.3297, 0, 0.9802], ["Zn", "4i", 0.499, 0, 0.6849]], "relaxed_in": "r²SCAN", "starting_structure": "a calculated one from the Alexandria database"}, "values": {"sites": {"Ca1": {"Vzz_1e21_V_per_m2": 1.34, "asymmetry": 0.81, "isotope": "43Ca", "quadrupole_coupling_size_MHz": 1.32, "highest_NQR_line_MHz": 0.264}, "Ca2": {"Vzz_1e21_V_per_m2": 1.24, "asymmetry": 0.75, "isotope": "43Ca", "quadrupole_coupling_size_MHz": 1.23, "highest_NQR_line_MHz": 0.247}, "Au1": {"Vzz_1e21_V_per_m2": 26.3, "asymmetry": 0.37, "Vzz_axis": "at 79° to its shortest bond (to Zn)", "isotope": "197Au", "quadrupole_coupling_size_MHz": 348, "highest_NQR_line_MHz": 178}, "Au2": {"Vzz_1e21_V_per_m2": -19.1, "asymmetry": 0.55, "Vzz_axis": "at 23° to its shortest bond (to Zn)", "isotope": "197Au", "quadrupole_coupling_size_MHz": 252, "highest_NQR_line_MHz": 132}, "Zn1": {"Vzz_1e21_V_per_m2": -3.1, "asymmetry": 0.1, "isotope": "67Zn", "quadrupole_coupling_size_MHz": 9.15, "highest_NQR_line_MHz": 2.74}, "Zn2": {"Vzz_1e21_V_per_m2": 3.63, "asymmetry": 0.78, "isotope": "67Zn", "quadrupole_coupling_size_MHz": 10.7, "highest_NQR_line_MHz": 2.94}, "Zn3": {"Vzz_1e21_V_per_m2": 4.6, "asymmetry": 0.46, "isotope": "67Zn", "quadrupole_coupling_size_MHz": 13.6, "highest_NQR_line_MHz": 3.92}, "Zn4": {"Vzz_1e21_V_per_m2": 3.82, "asymmetry": 0.51, "isotope": "67Zn", "quadrupole_coupling_size_MHz": 11.3, "highest_NQR_line_MHz": 3.23}}}, "ground_state": {"method": "r²SCAN", "program": "dft", "energy_above_hull_meV_per_atom": 4, "magnetic_order": "none"}, "notes_on_the_results": {"notes": ["By Löwdin's projections in the DFT code, Au1's d orbitals hold 9.74 electrons, and dxy + dx²−y² − (dxz + dyz)/2 − dz² is −0.01, with z along the axis of Vzz; Au2's d orbitals hold 9.74 electrons, and dxy + dx²−y² − (dxz + dyz)/2 − dz² is +0.01, with z along the axis of Vzz. These counts move charge from anions to cations, so they compare only between sites with like neighbours, and to about 0.03 electron. A positive imbalance makes Vzz more positive, but uneven p orbitals, which aren't counted, often outweigh it.", "The gradient at Au1 and Au2 is less sure than the known error says. Those of linear gold(I) were 11 to 38% too small, and those of square-planar gold(III) up to 1.9 mm/s off, most of all where the measured one is near zero.", "At Ca1, Ca2, Zn1, Zn2, Zn3 and Zn4, a coarser mesh of k-points may change the gradient by up to a quarter, or by 0.04 × 10²¹ V/m² where it is small.", "Where the asymmetry is near 1, Vzz's sign and axis say little."]}, "run_times": {"this_property": ["r²SCAN single point with electric field gradients (14 atoms, 756 k-points): 56 s on 16 vCPUs (Intel Xeon).", "r²SCAN single point with electric field gradients on a coarser k-mesh as a check (14 atoms, 360 k-points): 1.9 min on 4 vCPUs (Intel Xeon).", "r²SCAN single point (14 atoms, 360 k-points): 26 s on 16 vCPUs (AMD EPYC).", "Together these used 30 vCPU-minutes."]}}